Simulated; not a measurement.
{"formula": "YB6", "space_group": "Pm-3m", "property": "relaxed structure and ground state", "method": {"name": "optB86b-vdW", "program": "VASP 6.6.1", "in_general": "The crystal is relaxed with density functional theory in VASP, a plane-wave PAW code, using optB86b-vdW, a nonlocal van der Waals functional, with spin. DFT starts from a learned potential's guess (PET-MAD or PET-OMat) where that lies near the starting structure, and from the starting structure too where the guess goes far. A few collinear magnetic orders are tried wherever a moment survives, and the relaxation keeps the starting symmetry unless such an order lowers it. All this is at 0 K, for perfectly ordered crystals, without zero-point energy, spin–orbit coupling or a Hubbard U. VASP gives the energies, forces and stresses, and our own optimiser moves the atoms and the cell, with the stress corrected for the finite cutoff."}, "structure": {"cell": {"a": 4.094}, "sites": [["Y", "1a", 0, 0, 0], ["B", "6f", 0.1985, 0.5, 0.5]], "relaxed_in": "optB86b-vdW", "starting_structure": "a calculated one from the Materials Project", "before_relaxation": {"space_group": "Pm-3m", "cell": {"a": 4.09}, "sites": [["Y", "1a", 0, 0, 0], ["B", "6f", 0.1989, 0.5, 0.5]]}}, "values": {"volume_Å3_per_atom": 9.8, "density_g_per_cm3": 3.72, "formation_energy_eV_per_atom": -0.413, "band_gap_eV": 0.0, "magnetic_order": "none"}, "notes_on_the_results": {"notes": ["Relaxed YB₆: space group Pm-3m, 7 atoms in the primitive cell, 9.80 Å³ per atom, 3.72 g/cm³", "Neighbours: Y has 24 B at 3.01 Å. B has 5 B (1 at 1.63 and 4 at 1.75 Å) and 4 Y at 3.01 Å.", "Formation energy: −0.413 eV per atom, from hcp Y (space group P6_3/mmc) and α-rhombohedral B (space group R-3m).", "Magnetism: no moments survive from a start with parallel spins.", "Band gap (optB86b-vdW): none, so it is a metal. The density of states at the Fermi level, averaged over about 0.1 eV, is 0.12 per eV per atom."]}, "run_times": {"this_calculation": ["VASP, optB86b-vdW single point, 2 runs (7 atoms): 16 s (5×5×5 k-mesh, spin-polarised, light settings) and 33 s (686 k-points) on 16 vCPUs.", "The learned potential PET-OMat, finite-difference Hessian to precondition DFT's relaxation (7 atoms): 5 s on 4 vCPUs (AMD EPYC).", "VASP, optB86b-vdW relaxation (7 atoms, 250 k-points, 5 steps): 3.2 min on 16 vCPUs (AMD EPYC).", "VASP, optB86b-vdW single point with band energies (7 atoms, 686 k-points, bands at 78 k-points): 34 s on 16 vCPUs (Intel Xeon).", "Together these used 73 vCPU-minutes."]}}